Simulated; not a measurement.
{"formula": "BaO2", "space_group": "P2_1/c", "property": "Bader charges", "method": {"name": "r²SCAN, with Bader's analysis of the density", "program": "our DFT code", "known_error": "In our tests on over 100 crystals, our DFT code's and VASP's mean charges of an element differed by 0.01 e in the median, and by about 0.3 e at most, in perchlorates, where our DFT code's match a calculation with all the electrons."}, "notes": ["A Bader charge is not an oxidation state: in a salt it's usually smaller, and in an alloy it also counts how the atoms share the space.", "Our own script averages the atoms' charges, and gives any maximum of the density on a bond between two like atoms of a non-metal or metalloid to those atoms.", "The remaining notes are on the crystal's structure and ground state.", "A real form can lie above another if it is made at high pressure or temperature. DFT can also misrank two forms, as r²SCAN puts rutile above anatase, and hcp Co above bcc.", "The gap in r²SCAN is typically 20 to 30% too narrow, by our tests."], "values": {"mean_charges_e": {"Ba": 1.58, "O": -0.79}, "mean_basin_volumes_Å3": {"Ba": 24.3, "O": 14.2}}, "structure": {"cell": {"a": 7.856, "b": 7.667, "c": 8.133, "beta": 120.23}, "sites": [["Ba", "4e", 0.0042, 0.1425, 0.1869], ["Ba", "4e", 0.4595, 0.5062, 0.2303], ["O", "4e", 0.2255, 0.692, 0.6939], ["O", "4e", 0.2379, 0.2086, 0.0363], ["O", "4e", 0.2779, 0.1114, 0.9017], ["O", "4e", 0.2784, 0.611, 0.8789]], "relaxed_in": "r²SCAN", "starting_structure": "a calculated one from the Materials Project"}, "ground_state": {"method": "r²SCAN", "program": "our DFT code", "energy_above_hull_meV_per_atom": 73, "magnetic_order": "none"}, "notes_on_the_results": {"notes": ["The remaining notes are on the crystal's structure and ground state.", "The crystal lies 73 meV per atom above another structure of this formula, a measured one (COD 9013413) in space group I4/mmm."]}, "run_times": {"this_property": ["Our DFT code, r²SCAN single point with Bader charges (24 atoms, 90 k-points): 13 s on 16 vCPUs (AMD EPYC)."]}}